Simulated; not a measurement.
{"subject": "Diffusion of one Mn adatom on bare TiN(111), ending in Ti", "series": ["Adatoms on bare TiN(111), ending in Ti, in which the adatom changes", "Mn adatoms on bare faces of compounds and semiconductors, in which the substrate changes"], "substrate": "The cell has Ti₄₈N₃₆O₁₂ and one adatom, in 10.35 × 10.35 Å at 120°, and is 23.7 Å high. The slab was cut from the bulk crystal, with 7 atomic layers, of which 4 are Ti. The lowest 3 are held at the bulk's places. A held layer of O covers its back. Its lattice constants are r²SCAN+rVV10's. This slab's lowest state is magnetic in r²SCAN+rVV10, and more weakly so in RPBE, which wasn't checked against a measurement. In rev-vdW-DF2 the slab's moments of over 0.3 μB are all parallel. The clean slab was relaxed in each semilocal method, also from one random shake, which found nothing lower by over 0.02 eV.", "method": {"rev-vdW-DF2": "Plane-wave PAW in the DFT code, with a cutoff of 510 eV (the middle of a smooth one), 3 × 3 k-points centred on Γ, Gaussian smearing of 0.15 eV extrapolated to zero, and a dipole correction. Spin is collinear, with a free moment. Each site and saddle is converged to 0.03 eV/Å on DFT's own forces, and each saddle's DFT curvature along its path is negative or nearly zero, unless a doubt says otherwise. Forces had an SCF tolerance of 1e-6 eV an atom, which is looser than the default. Each energy had the default, and the program's search for lower electronic states. In a magnetic slab that search keeps the order of the slab's moments.", "r²SCAN+rVV10": "Converged in the same way in the same cell, with a cutoff of 570 eV. rev-vdW-DF2's points didn't give its barriers, so it had a search of its own, from those paths.", "RPBE": "Converged in the same way in the same cell, with a cutoff of 510 eV. rev-vdW-DF2's points didn't give its barriers, so it had a search of its own, from those paths.", "search": "The learned potential PET-MAD-S v1.6.0 and then PET-OMat-S v1.0.0, corrected to this case's 203 rev-vdW-DF2 points, proposed the structures. From 6 unlike places it found 4 sites and traced 8 paths between sites. Exchange with the surface's atoms isn't covered. Every energy here is DFT's, but which sites a saddle joins, and the stability of each point in other directions, rest on that corrected potential.", "left_out": "The energies have no zero-point or thermal part, and no spin–orbit coupling. The cell is neutral, and the surface has no defects but those named."}, "known_errors": ["Against 87 measured barriers on flat faces, mostly of metals, r²SCAN+rVV10's median error is 26% (0.08 eV), more often too high than too low, which misses our mark of 20%. Between cases that share an adatom or a substrate and differ by over 0.1 eV, it has the right order in 169 of 186 pairs, with a mean error of 47% of the mean difference. The measurements have errors too, and those of different laboratories sometimes differ severalfold. Only 9 of them aren't on metals (Ge(001), Si(001), TiO2(110), graphene), and there the median error is 31% (0.09 eV), or 26% in PBEsol.", "Against 26 measured adsorption energies of metal atoms, nearly all on metals, r²SCAN+rVV10's median error is 26% (0.53 eV; always guessing the measured median gives 15%), and it binds too strongly in 21. That misses our mark of 10%.", "A harder search from other starts, begun on another potential, was made for 19 random cases of this sort (4 slower ones, on the less symmetric faces above all, had not ended, and may do worse). It changed 1 of 18 barriers by over 0.03 eV (+0.12 eV), and 3 more had a value in only one of the searches. Rearranged structures are only met by chance, and it met one over 0.1 eV below the usual search's lowest in 4 of those cases. In one its lowest site was 0.1 eV (3%) lower.", "Thicker or wider slabs of this sort weren't tried with an adatom."], "meanings": "An adsorption energy is from the clean slab and the free atom, and is negative where the atom binds. A barrier for hopping is the highest saddle on the lowest route that was found from the adatom's lowest site to a copy of it, less that site's energy. A structure counts as rearranged, and not as a site, if an atom of the slab has left its place, or if the adatom lies over 2 Å below where it would touch the slab from above (by covalent radii).", "doubts": ["Some of these results are doubtful; see the notes after them."], "energies_eV": {"adsorption energy": {"rev-vdW-DF2": -3.139, "r²SCAN+rVV10": -3.052, "RPBE": -2.722}}, "not_found": ["rev-vdW-DF2 has no barrier for hopping in the easiest direction, as it didn't converge on the starting site.", "RPBE has no barrier for hopping in the easiest direction, as it didn't converge on a saddle at the top of the path.", "The barrier for hopping in the easiest direction isn't given in r²SCAN+rVV10, as r²SCAN+rVV10's lowest route runs below the site from which it starts, by 1.10 eV on the corrected potential (though DFT converged no well as deep), so the atom may be trapped on the way. That route's top lies 0.09 eV above the site."], "agreement_between_methods": ["The adsorption energy spans 0.417 eV among these 3 methods, or 14% of their mean size.", "They agree on the sign of each energy that more than one of them gives."], "sites_and_saddles_in_rev-vdW-DF2": {"lowest site": {"nearest_neighbours_A": "3 Ti at 2.65", "height_over_the_clean_slab's_outermost_atom_A": 2.03, "most_displaced_atom_of_the_slab": "Ti, by 0.03 Å", "adatom's_Bader_charge_e": -0.48, "adatom's_Hirshfeld_moment_muB_along_the_top_layer's": -3.95, "change_in_the_work_function_eV": -0.43, "atoms_around_the_adatom_A": "Mn 0.00 0.00 0.00; Ti -1.69 0.00 -2.04; Ti 0.85 1.47 -2.04; Ti 0.85 -1.47 -2.04; N -0.86 1.50 -3.16; N -0.86 -1.50 -3.16; N 1.73 0.00 -3.16; Ti -1.71 2.97 -2.01; Ti -1.71 -2.97 -2.01; Ti 3.43 0.00 -2.01"}}, "in_the_other_searches": {"r²SCAN+rVV10": {"lowest site": {"nearest_neighbours_A": "3 Ti at 2.73", "size_of_the_adatom's_moment_muB": 4.63}, "saddle of the easiest hop": {"nearest_neighbours_A": "2 Ti at 2.66", "size_of_the_adatom's_moment_muB": 4.52}}, "RPBE": {"lowest site": {"nearest_neighbours_A": "3 Ti at 2.73", "size_of_the_adatom's_moment_muB": 4.23}}}, "clean_surface": {"work_function_eV": {"rev-vdW-DF2": 4.71, "r²SCAN+rVV10": 4.57, "RPBE": 4.34}, "top_layer's_d_band_centre_from_the_Fermi_level_eV": {"rev-vdW-DF2": {"Ti": 1.06}}, "largest_Hirshfeld_moment_of_an_atom_muB": {"rev-vdW-DF2": 0.62, "r²SCAN+rVV10": 0.79, "RPBE": 0.7}}, "free_atom": {"moment_muB": {"rev-vdW-DF2": 5.0, "r²SCAN+rVV10": 5.0, "RPBE": 5.0}}, "notes_on_the_results": {"doubts": ["The search in r²SCAN+rVV10 ended with a site or path that DFT hadn't converged and that might change a barrier."]}, "run_times": ["r²SCAN+rVV10 relaxation of a clean slab (96 atoms): 1,383 s on 16 vCPUs (AMD EPYC).", "rev-vdW-DF2 relaxation of a clean slab, 2 runs (96 atoms): 55 to 459 s each on 16 vCPUs (AMD EPYC).", "search for sites and paths on the learned potential PET-MAD-S v1.6.0 (97 atoms): 69 s on 8 vCPUs (Intel Xeon).", "rev-vdW-DF2 single points that steer the search in the DFT code, 4 runs (97 atoms): 468 to 2,216 s each on 16 vCPUs (AMD EPYC 9755, Intel Xeon).", "search for sites and paths on the learned potential PET-MAD-S v1.6.0, corrected to the DFT points so far (97 atoms): 124 s on 8 vCPUs (AMD EPYC).", "search for sites and paths on the learned potential PET-OMat-S v1.0.0, corrected to the DFT points so far, 30 runs (97 atoms): 162 to 880 s each on 8 vCPUs (AMD EPYC, Intel Xeon).", "rev-vdW-DF2 points that settle a minimum, and its search for lower states, in the DFT code, 10 runs (97 atoms): 1,673 to 4,180 s each on 16 vCPUs (AMD EPYC, AMD EPYC 9755, Intel Xeon, Intel Xeon 6975P-C).", "rev-vdW-DF2 points that settle a saddle, and its search for lower states, in the DFT code, 11 runs (97 atoms): 1,000 to 11,565 s each on 16 vCPUs (AMD EPYC, AMD EPYC 9755, Intel Xeon).", "rev-vdW-DF2 single point of a clean slab, with the search for lower states, in the DFT code (96 atoms): 538 s on 16 vCPUs (AMD EPYC).", "rev-vdW-DF2 states of a free atom in the DFT code (1 atoms): 78 s on 8 vCPUs (Intel Xeon).", "r²SCAN+rVV10 single point of a clean slab, with the search for lower states, in the DFT code (96 atoms): 1,180 s on 16 vCPUs (AMD EPYC).", "r²SCAN+rVV10 states of a free atom in the DFT code (1 atoms): 38 s on 8 vCPUs (AMD EPYC).", "r²SCAN+rVV10 points that settle a minimum, and its search for lower states, in the DFT code (97 atoms): 3,174 s on 32 vCPUs (AMD EPYC 9755).", "r²SCAN+rVV10 single points that steer the search in the DFT code, 3 runs (97 atoms): 1,172 to 1,521 s each on 16 vCPUs (AMD EPYC 9755, Intel Xeon 6975P-C, Intel Xeon Platinum 8488C).", "r²SCAN+rVV10 points that settle a minimum, and its search for lower states, in the DFT code, 2 runs (97 atoms): 3,364 to 5,296 s each on 16 vCPUs (AMD EPYC 9755).", "r²SCAN+rVV10 points that settle a saddle, and its search for lower states, in the DFT code, 10 runs (97 atoms): 87 to 1,353 s each on one H100.", "r²SCAN+rVV10 points that settle a saddle, and its search for lower states, in the DFT code (97 atoms): 7,745 s on 16 vCPUs (AMD EPYC 9755).", "r²SCAN+rVV10 points that settle a minimum, and its search for lower states, in the DFT code, 6 runs (97 atoms): 174 to 330 s each on one H100.", "RPBE relaxation of a clean slab, 2 runs (96 atoms): 45 to 466 s each on 16 vCPUs (AMD EPYC).", "RPBE single point of a clean slab, with the search for lower states, in the DFT code (96 atoms): 516 s on 16 vCPUs (AMD EPYC).", "RPBE states of a free atom in the DFT code (1 atoms): 37 s on 8 vCPUs (Intel Xeon).", "RPBE points that settle a minimum, and its search for lower states, in the DFT code, 4 runs (97 atoms): 2,006 to 3,206 s each on 16 vCPUs (Intel Xeon 6975P-C, Intel Xeon Platinum 8488C).", "RPBE single points that steer the search in the DFT code, 4 runs (97 atoms): 422 to 891 s each on 16 vCPUs (AMD EPYC 9755, Intel Xeon 6975P-C).", "RPBE points that settle a saddle, and its search for lower states, in the DFT code, 4 runs (97 atoms): 3,235 to 4,644 s each on 16 vCPUs (AMD EPYC 9755, Intel Xeon 6975P-C).", "RPBE points that settle a minimum, and its search for lower states, in the DFT code (97 atoms): 92 s on one H100.", "RPBE points that settle a saddle, and its search for lower states, in the DFT code, 2 runs (97 atoms): 115 s each on one H100."]}